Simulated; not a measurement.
{"formula": "VCrCo6", "space_group": "P-6m2", "property": "magnetic ground state among collinear orders", "method": {"name": "r²SCAN", "program": "dft", "known_error": "On metals of V to Ni other than oxides and halides in our tests, it told rightly whether a magnet has a net moment or is an antiferromagnet in 82 of 96, made strong magnets' net moments 14% too large on average, and gave moments to 13 of 22 that have no magnetic order. Its competing phases and elements may have used any of our builds. Put on one zero, their energies agreed within 0.13 meV per atom in nine of ten, but about one magnetic run in fifty ended in another state."}, "notes": ["The moments are spins alone, and a site's is that within a sphere whose radius is about 0.4 of its atom's shortest bond.", "A label such as Co1 counts that element's sites, in the structure's order.", "Moments that are too large can reverse the polarisation's sign, as they do in iron.", "r²SCAN puts the magnetic metals Cr, Fe and Co too low in energy beside many of their compounds, so one that has been made can seem unstable, most of all where that element is among its competing phases.", "In our tests r²SCAN made most magnetic metals' net moments too large, a few by over half. A weak moment can be several times too large, and even a large one may not be real."], "caution": "Some of these results are doubtful; see the notes after them.", "structure": {"cell": {"a": 5, "c": 4.046}, "sites": [["V", "1a", 0, 0, 0], ["Cr", "1d", "1/3", "2/3", 0.5], ["Co", "3j", 0.5022, 0.4978, 0], ["Co", "3k", 0.8289, 0.1711, 0.5]], "relaxed_in": "r²SCAN", "starting_structure": "a calculated one, made by putting other elements into a structure from the Materials Project or the Crystallography Open Database and relaxing it with the learned potential PET-OMat"}, "values": {"magnetic_order": "ferrimagnetic", "kind_of_order_is_decided_in_this_method": true, "net_moment_μB_per_formula_unit": 3.42, "magnetisation_T": 0.46, "site_moments_μB": {"V": -1.33, "Cr": -2.57, "Co1": 1.4, "Co2": 1.38}, "spin_polarisation_at_fermi_level_percent": -64, "list_of_orders": [{"order": "the ground state's order (spins opposed in none of the Co2–Co2 pairs at 2.43 Å, none of the Co1–Co1 pairs at 2.47 Å, none of the Co1–Co2 pairs at 2.47 Å, all of the Co1–Cr pairs at 2.50 Å and all of the Co2–Cr pairs at 2.50 Å)", "energy_meV_per_magnetic_atom": 0}, {"order": "spins opposed in none of the Co2–Co2 pairs at 2.43 Å, none of the Co1–Co1 pairs at 2.47 Å, half of the Co1–Co2 pairs at 2.47 Å, half of the Co1–Cr pairs at 2.50 Å and all of the Co2–Cr pairs at 2.50 Å (0.5 μB on V)", "energy_meV_per_magnetic_atom": 75}, {"order": "spins opposed in none of the Co2–Co2 pairs at 2.43 Å, none of the Co1–Co1 pairs at 2.47 Å, half of the Co1–Co2 pairs at 2.47 Å, half of the Co1–Cr pairs at 2.50 Å and none of the Co2–Cr pairs at 2.50 Å (0.5 μB on V and 1.6 μB on Cr)", "energy_meV_per_magnetic_atom": 92}]}, "ground_state": {"method": "r²SCAN", "program": "dft", "energy_above_hull_meV_per_atom": 95}, "notes_on_the_results": {"notes": ["By their coarse meshes of k-points, the list's energies can be several meV off.", "The polarisation is averaged over about 0.1 eV, and is negative since it favours the minority spin.", "Spins are parallel out to 2.47 Å, and opposed in all of the Co1–Cr pairs at 2.50 Å and in all of the Co1–V pairs at 2.50 Å.", "No state is clearly lower than this one, of those found from 44 collinear starts. The list's distances and energies, per V or Cr or Co atom, are from rougher runs with fewer k-points, on the structure relaxed from parallel spins. Some spins of a parallel start turned over by themselves, so there is no relaxed parallel state to compare with. The list leaves out further states, from +93 up."]}}